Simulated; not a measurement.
{"formula": "In2CrTe4", "space_group": "P-3m1", "property": "lattice thermal conductivity", "of": {"temperature_K": 300}, "method": {"name": "the phonons' Boltzmann equation with three-phonon, four-phonon and isotope scattering but none by electrons or spins, and wave-like tunnelling between branches, on forces from r²SCAN+rVV10", "program": "The DFT code, phono3py 4.13 and FourPhonon 1.3, with our own scripts for the force constants", "known_error": "In our test on six metals, against the lattice's part in published calculations that have the electrons' scattering, three came within 15% and three were about 2 to 4 times too high, and four carbides and nitrides that we checked for their high values were 4 to 9 times too high."}, "notes": ["The crystal is taken as perfectly ordered, and any mixing of its elements on one kind of site, as in a solid solution, would usually lower the conductivity, and greatly if their masses differ widely.", "The conductivity is a mean over directions, for the perfect lattice as it is at 0 K, whether or not that survives to this temperature.", "The force constants were fitted to the forces in 114 randomly displaced supercells, without the long-range forces of Born charges, which need a gap.", "Across weak bonds the value is the least sure: in three layered crystals, other random supercells moved it by 11 to 24%, and the ratio of the best direction to the worst by up to 37%.", "The forces are those of the ferromagnetic state that was calculated, at 0 K. Heat that the spins carry is left out, and so is their scattering of phonons. That scattering would lower the lattice's part, above all where the spins are disordered.", "The strongest bonds set the cubic forces' share, which says little of a loosely held atom.", "The carriers' medians are weighted by the heat that each mode carries, and that of the free path needn't be the product of the other two. These medians follow whichever modes still carry the heat, so more scattering can raise them.", "The carriers' speed along a direction is only its part that way, and the figures that name no direction are of the mean.", "Branches are counted from the lowest at each wavevector.", "The phonons' mesh has 1,805 wavevectors, and a listed mode's share of the heat is that of all its equivalent wavevectors together. The modes nearest Γ also stand for the longer waves that the mesh misses, so their shares, and those of the lowest frequencies, depend on the mesh.", "Tunnelling between branches is in the conductivity, and is left out of the shares of the heat and of the medians.", "The grains' walls are taken to scatter every phonon. The values by axis within one grain include tunnelling.", "An element's sites are numbered in the order in which the structure lists them.", "The heat capacity and the diffusivity too are the vibrations' alone.", "The supercells' electrons are smeared by 0.2 eV, which weakens any anomaly that comes from the Fermi surface.", "Wavevectors q are in the reciprocal axes of the conventional cell.", "The values leave out spin–orbit coupling.", "The remaining notes are on the crystal's structure and ground state.", "r²SCAN+rVV10 can give a metal moments that are too large, or that the real one lacks, and can choose the wrong order."], "caution": "Some of these results are doubtful; see the notes after them.", "structure": {"cell": {"a": 4.301, "c": 14.388}, "sites": [["In", "2d", "1/3", "2/3", 0.2885], ["Cr", "1a", 0, 0, 0], ["Te", "2d", "1/3", "2/3", 0.096], ["Te", "2d", "1/3", "2/3", 0.6159]], "relaxed_in": "r²SCAN+rVV10", "starting_structure": "a calculated one, made by putting other elements into a structure from the Materials Project or the Crystallography Open Database and relaxing it with the learned potential PET-OMat"}, "values": {"conductivity_W_per_m_K": 3.3, "conductivity_by_axis_W_per_m_K": {"a": 4.5, "b": 4.5, "c": 0.89}, "isotopically_pure_conductivity_W_per_m_K": 3.4, "conductivity_in_100_nm_grains_W_per_m_K": 2.2, "conductivity_by_axis_within_one_100_nm_grain_W_per_m_K": {"a": 3.1, "b": 3.1, "c": 0.51}, "frequency_below_which_heat_is_carried_in_100_nm_grains_cm-1": {"50%": 42, "90%": 66}, "percent_of_heat_by_the_lowest_three_branches_in_100_nm_grains": 44, "lattice_thermal_diffusivity_mm2_per_s": 2.7, "isochoric_heat_capacity_MJ_per_m3_K": 1.22, "heat_carriers": {"median_free_path_nm": 33, "median_speed_km_per_s": 1.4, "median_lifetime_ps": 21, "percent_of_heat_capacity_that_carries_half_the_heat": 3.2}, "heat_carriers_along_the_best_direction": {"median_speed_km_per_s": 1.2, "median_lifetime_ps": 20, "percent_of_heat_capacity_that_carries_half_the_heat": 2.1}, "heat_carriers_along_the_worst_direction": {"median_speed_km_per_s": 0.79, "median_lifetime_ps": 51, "percent_of_heat_capacity_that_carries_half_the_heat": 0.24}, "frequency_below_which_heat_is_carried_cm-1": {"50%": 33, "90%": 59}, "percent_of_heat_by_frequency_cm-1": {"0 to 10": 5, "10 to 20": 20, "20 to 30": 19, "30 to 40": 14, "40 to 50": 19, "50 to 60": 14, "60 to 70": 4, "70 to 80": 3, "over 80": 3}, "percent_of_heat_by_branch": {"1": 13, "2": 21, "3": 19, "4": 12, "5": 9, "6": 9, "7 to 21": 16}, "modes_that_carry_the_most_heat": [{"branch": 3, "at": "q = (1/19, 0, 0)", "equivalent_wavevectors": 6, "frequency_cm-1": 14, "speed_km_per_s": 3.0, "lifetime_ps": 140, "percent_of_heat": 4.7}, {"branch": 2, "at": "q = (1/19, 0, 0)", "equivalent_wavevectors": 6, "frequency_cm-1": 8, "speed_km_per_s": 1.6, "lifetime_ps": 260, "percent_of_heat": 2.5}, {"branch": 3, "at": "q = (1/19, 0, 1/5)", "equivalent_wavevectors": 6, "frequency_cm-1": 17, "speed_km_per_s": 2.6, "lifetime_ps": 68, "percent_of_heat": 1.5}, {"branch": 2, "at": "q = (1/19, 1/19, 1/5)", "equivalent_wavevectors": 12, "frequency_cm-1": 15, "speed_km_per_s": 1.6, "lifetime_ps": 99, "percent_of_heat": 1.4}, {"branch": 1, "at": "q = (0, 1/19, 1/5)", "equivalent_wavevectors": 6, "frequency_cm-1": 10, "speed_km_per_s": 1.6, "lifetime_ps": 160, "percent_of_heat": 1.3}, {"branch": 4, "at": "q = (1/19, 1/19, 1/5)", "equivalent_wavevectors": 12, "frequency_cm-1": 25, "speed_km_per_s": 2.4, "lifetime_ps": 38, "percent_of_heat": 1.1}, {"branch": 2, "at": "q = (2/19, 1/19, 0)", "equivalent_wavevectors": 12, "frequency_cm-1": 20, "speed_km_per_s": 1.6, "lifetime_ps": 78, "percent_of_heat": 1.0}, {"branch": 2, "at": "q = (1/19, 1/19, 0)", "equivalent_wavevectors": 6, "frequency_cm-1": 14, "speed_km_per_s": 1.7, "lifetime_ps": 120, "percent_of_heat": 0.9}], "heat_capacity_weighted_anharmonic_linewidth_percent_of_frequency": 2.2, "cubic_forces_at_classical_thermal_displacements_percent_of_harmonic": 23, "four_phonon_percent_of_heat_carrying_phonons_scattering": 11, "tunnelling_percent_of_conductivity": 1}, "ground_state": {"method": "r²SCAN+rVV10", "program": "dft", "energy_above_hull_meV_per_atom": 38, "magnetic_order": "ferromagnetic", "kind_of_order_is_decided_in_this_method": false}, "notes_on_the_results": {"notes": ["Its phonons live so long that scattering by electrons, which is left out, may well dominate. So the conductivity may be several times too high, and fall too fast with temperature.", "In r²SCAN+rVV10 the crystal has no gap, or one of under 0.1 eV. Heat that electrons carry, which is most of a good metal's, is left out, and so is their scattering of phonons. In our test, InAs, InSb and black phosphorus, whose calculated gaps are under 0.1 eV, came within 13% of their measured conductivities. Cu, TiC and θ-TaN came within 15% of the lattice's part in published calculations that have that scattering, but W was 4 times as high. Al was about 2 to 3.5 times as high as published even without it. TiN, HfN, TaC and NbC, which were checked for their high values, were 4 to 9 times as high as published lattice parts.", "The conductivity would be 15% higher without four-phonon scattering, and 10% lower in the relaxation-time approximation.", "Our own correction for the longest sound waves, which phono3py's mesh samples poorly, gives 7% of the conductivity.", "By the fitted force constants, the lowest optical mode at Γ is 20 cm⁻¹, moving the atoms mostly perpendicular to c, with 51% of its kinetic energy on Te (50% on Te2) and 49% on In; and the lowest mode of the waves that double the cell, at A, is 12 cm⁻¹, moving the atoms mostly perpendicular to c, with 52% of its kinetic energy on Te (52% on Te2) and 48% on In. Under 40 cm⁻¹ the fit can be off by tens of cm⁻¹, and can hide a weak instability. A mode can be low because its atoms are heavy, so these shares needn't show which atom is held most loosely.", "A separate calculation of its harmonic spectrum, by frozen waves, found no imaginary mode at its own wavevectors.", "The remaining notes are on the crystal's structure and ground state.", "The magnetic order is undecided, since the lowest states are too close to rank with confidence."]}, "run_times": {"this_property": ["Drawing of randomly displaced supercells: 1 s on 4 vCPUs (AMD EPYC).", "r²SCAN+rVV10 single point, 118 runs (spin-polarised): from 26 s (21 atoms, 36 k-points) to 97 s (35 atoms, 24 k-points) on 16 vCPUs (AMD EPYC), summing to 96 min.", "phono3py and FourPhonon, phonon Boltzmann transport with three-phonon scattering and randomly sampled four-phonon processes, after a fit of force constants to given forces (7 atoms, 1,805 three-phonon q-points): 4.7 min on 16 vCPUs (AMD EPYC).", "Together these used 27 vCPU-hours."]}}